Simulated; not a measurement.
{"formula": "SrIrO3", "space_group": "P6_3/mmc", "property": "relaxed structure and formation energy", "method": {"name": "r²SCAN", "program": "our DFT code", "known_error": "On oxides and halides in our tests, it missed measured formation enthalpies by 0.07 eV per atom and volumes by 1% on average. Its competing phases and elements may have used any of our builds. Put on one zero, their energies agreed within 0.13 meV per atom in nine of ten, but about one magnetic run in fifty ended in another state."}, "notes": ["A learned potential took the relaxation's first steps, and DFT finished it. No distortion of lower symmetry was looked for, except any that an order of spins or orbitals brings, so the crystal may be unstable against one.", "The values with spin–orbit coupling rest on a further run, with no atom moved. All the others leave it out. In our tests on six compounds, our DFT code and VASP differed by 0.01 eV per atom on average in the coupling's effect on the formation energy.", "The hull is built from a list of measured and predicted phases of these elements, in the same method. Most of those were relaxed by a learned potential and then loosely by DFT, which in a few left the potential's cell as it was.", "In our tests the cohesive energies of 22 transition metals missed by 0.4 eV per atom on average, and a compound carries its elements' errors in proportion.", "The states at the Fermi level are averaged over about 0.1 eV.", "The formation energy is relative to fcc Sr (ferromagnetic in r²SCAN, unlike the real metal; the moments lower that metal by about 8 meV per Sr atom), fcc Ir and O₂ molecules."], "values": {"formation_energy_eV_per_atom": -1.736, "energy_above_hull_meV_per_atom": 109, "cohesive_energy_eV_per_atom": 5.22, "band_gap_eV": 0.0, "states_at_fermi_level_per_eV_per_atom": 0.38, "unenhanced_sommerfeld_coefficient_mJ_per_K2_per_mol_of_atoms": 0.89, "density_g_per_cm3": 8.12, "volume_Å3_per_atom": 13.4, "magnetic_order": "none", "formation_energy_with_spin_orbit_eV_per_atom": -1.754, "band_gap_with_spin_orbit_eV": 0.0, "states_at_fermi_level_with_spin_orbit_per_eV_per_atom": 0.37, "dimensions_of_bonding": 3, "is_polar": false, "nearest_neighbours_Å": {"Ir–O": 2.02, "Sr–O": 2.77}, "neighbours": {"Sr": "12 O (6 at 2.77 and 6 at 3.00 Å) [SrO₁₂ anticuboctahedron]", "Ir": "6 O at 2.02 Å and 2 Ir at 2.53 Å [IrO₆ octahedron, angles 85 to 95°]", "O": "2 Ir at 2.02 Å (78° apart) and 4 Sr (2 at 2.77 and 2 at 3.00 Å)"}, "shortest_distances_of_other_pairs_Å": {"Sr–Ir": 3.43}, "lowest_mixture_of_other_formulas": [{"formula": "Sr5Ir3O12", "space_group": "P-62m", "share_of_atoms": 0.8, "formation_energy_eV_per_atom": -2.079, "structure_is_by_analogy": true}, {"formula": "IrO2", "space_group": "P4_2/mnm", "share_of_atoms": 0.18, "formation_energy_eV_per_atom": -0.949, "structure_is_from": "the Materials Project"}, {"formula": "Ir", "share_of_atoms": 0.02}], "energy_above_that_mixture_meV_per_atom": 98}, "measured": ["Measured on SrIrO3 (C2/c): Sommerfeld coefficient 1.4 mJ/(K² mol of atoms) (roughly, from the heat capacity, on a polycrystal).", "Measured on SrIrO3 (Pnma): band gap 0 eV (a metal, no gap)."], "structure": {"cell": {"a": 5.532, "c": 5.058}, "sites": [["Sr", "2c", "1/3", "2/3", 0.25], ["Ir", "2a", 0, 0, 0], ["O", "6h", 0.8357, 0.6714, 0.25]], "relaxed_in": "r²SCAN", "before_relaxation": {"source": "a calculated one from the Alexandria database", "space_group": "P6_3/mmc", "cell": {"a": 5.598, "c": 5.118}, "sites": [["Sr", "2c", "1/3", "2/3", 0.25], ["Ir", "2a", 0, 0, 0], ["O", "6h", 0.8355, 0.671, 0.25]]}}, "notes_on_the_results": {"notes": ["Through its 12 O, Sr shares faces with 8 Sr and 6 Ir, and corners with 6 Sr and 6 Ir. Through its 6 O, Ir shares faces with 6 Sr and 2 Ir, and corners with 6 Sr.", "The crystal lies 109 meV per atom above another structure of this formula, one built by analogy with a form of CaIrO₃, in space group Cmcm. That structure has a formation energy of −1.845 eV per atom and 12.3 Å³ per atom, and is listed with 10 atoms in its primitive cell. On its own mesh of k-points, that structure's gap is zero in r²SCAN (a full calculation may find another magnetic order, and a gap that differs by about 1 eV).", "Another structure of this formula, one from the Materials Project in space group C2/c, lies 73 meV per atom below the crystal.", "No lower state came from starting with parallel or opposed spins."]}, "run_times": {"relaxation_and_ground_state": ["The learned potential PET-MAD, first guess at the structure, which DFT may not use (10 atoms): 6 s on 4 vCPUs (AMD EPYC).", "Our DFT code, r²SCAN single point, 9 runs: from 8 s (10 atoms, 252 k-points, light settings) to 38 s (20 atoms, 144 k-points, spin-polarised, light settings) on 4 vCPUs (Intel Xeon), summing to 2.4 min.", "Our DFT code, r²SCAN single point, 3 runs (20 atoms, spin-polarised, light settings): from 12 s (126 k-points) to 18 s (144 k-points) on 16 vCPUs (Intel Xeon), summing to 42 s.", "Our DFT code, r²SCAN relaxation (10 atoms, 392 k-points, 7 steps): 23 s on 4 vCPUs (Intel Xeon).", "Our DFT code, r²SCAN relaxation (10 atoms, 810 k-points, 5 steps): 14 s on 16 vCPUs (Intel Xeon).", "Our DFT code, r²SCAN single point with band energies (10 atoms, 392 k-points, bands at 147 k-points): 8 s on 16 vCPUs (Intel Xeon).", "Our DFT code, r²SCAN single point with density of states (10 atoms, 162 k-points, 1,296-point k-mesh for the density of states): 21 s on 4 vCPUs (Intel Xeon).", "Our DFT code, r²SCAN+SOC single point with density of states (10 atoms, 162 k-points, 1,296-point k-mesh for the density of states): 26 s on 16 vCPUs (Intel Xeon).", "Together these used 37 vCPU-minutes."]}}